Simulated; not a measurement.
{"formula": "RbLuMnS3", "space_group": "Cmcm", "property": "band gap", "method": {"name": "HSE06, without phonons or spin–orbit coupling", "program": "dft", "known_error": "In our tests on eight chalcogenides of divalent manganese, HSE06 missed the measured gap by 0.3 eV on average, and was about 1 eV too narrow in the one oxide."}, "notes": ["Whether the gap is direct is judged in the zone of the magnetic cell, which is twice as large as the crystal's primitive cell and folds its bands.", "Excitations within a partly filled d shell can absorb light far below this gap.", "The remaining notes are on the crystal's structure and ground state.", "r²SCAN+rVV10 can choose the wrong magnetic order, or give one to a crystal that really has none."], "values": {"band_gap_eV": 3.22, "gap_type": "indirect", "least_direct_gap_eV": 3.29}, "structure": {"cell": {"a": 3.937, "b": 14.542, "c": 10.392}, "sites": [["Rb", "4c", 0, 0.2614, 0.25], ["Lu", "4a", 0, 0, 0], ["Mn", "4c", 0, 0.5409, 0.25], ["S", "4c", 0, 0.9462, 0.25], ["S", "8f", 0, 0.3796, 0.5545]], "relaxed_in": "r²SCAN+rVV10", "starting_structure": "a calculated one from the Open Quantum Materials Database"}, "ground_state": {"method": "r²SCAN+rVV10", "program": "dft", "energy_above_hull_meV_per_atom": 4, "band_gap_eV": 2.12, "magnetic_order": "antiferromagnetic"}, "run_times": {"this_property": ["HSE06 single point with band energies (24 atoms, 12 k-points, bands at 8 k-points, spin-polarised): 2.9 min on 16 vCPUs (Intel Xeon)."]}}